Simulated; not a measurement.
{"formula": "InF3", "space_group": "Pnma", "property": "Bader charges", "method": {"name": "r²SCAN, with Bader's analysis of the density", "program": "our DFT code", "known_error": "In our tests on over 100 crystals, our DFT code's and VASP's mean charges of an element differed by 0.01 e in the median, and by about 0.3 e at most, in perchlorates, where our DFT code's match a calculation with all the electrons."}, "notes": ["A Bader charge is not an oxidation state: in a salt it's usually smaller, and in an alloy it also counts how the atoms share the space.", "Our own script averages the atoms' charges, and gives any maximum of the density on a bond between two like atoms of a non-metal or metalloid to those atoms.", "The remaining notes are on the crystal's structure and ground state.", "The gap of a halide in r²SCAN is typically 25 to 35% too narrow, by our tests."], "structure": {"cell": {"a": 5.641, "b": 6.826, "c": 4.752}, "sites": [["In", "4c", 0.1319, 0.25, 0.0384], ["F", "4c", 0.4612, 0.25, 0.8524], ["F", "8d", 0.1604, 0.5688, 0.8324]], "relaxed_in": "r²SCAN", "starting_structure": "a calculated one from the Open Quantum Materials Database"}, "values": {"mean_charges_e": {"In": 2.25, "F": -0.75}, "mean_basin_volumes_Å3": {"In": 10.4, "F": 11.8}}, "ground_state": {"method": "r²SCAN", "program": "our DFT code", "energy_above_hull_meV_per_atom": 20, "magnetic_order": "none"}, "notes_on_the_results": {"notes": ["The remaining notes are on the crystal's structure and ground state.", "The crystal lies 20 meV per atom above another structure of this formula, a measured one (COD 1535574) in space group R-3c."]}, "run_times": {"this_property": ["Our DFT code, r²SCAN single point with Bader charges (16 atoms, 200 k-points): 15 s on 4 vCPUs (AMD EPYC)."]}}